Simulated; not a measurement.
{"formula": "Li2Ca3Al", "space_group": "P-3m1", "property": "orbital make-up of the electronic states", "method": {"name": "r²SCAN, with Löwdin's projections of the states", "program": "our DFT code", "known_error": "In our tests on 61 crystals, our DFT code and VASP agreed within 0.05 eV on a centre and 1 point on a share nine times in ten, but another choice of orbitals often changes a share by 10 to 60% of itself, and typically moves a centre by 0.1 eV, or by 0.3 for an early metal's d and 0.7 for a metal's p."}, "notes": ["Our DFT code projects the states on free atoms' orbitals, made orthogonal by Löwdin's method, and our own script averages over energy, so counts and shares are approximate.", "A shell's centre is the mean energy of the middle 80% of its filled states, over all its element's atoms, and its marks are the means around their 10% and 90% points. Its count includes its share of the bonds, so a formally empty shell has one too.", "Energies are from the Fermi level, and states are counted down to −17 eV. A shell may have gaps between its marks, so its centre is a mean and needn't be a level. Weight in a distant band can pull a mark far out, and the centre too.", "Densities of states are of both spins, and are converged to about 5%, except beside narrow peaks and in dips. Those at the Fermi level are averaged over about 0.1 eV, so beside a steep edge they take in its tail.", "The rest of the states lies in shells that aren't named, such as most elements' outer s, or in no orbital, as between the atoms. Most metals' empty p shells aren't projected on, so their neighbours' counts and shares take in part of that weight.", "The empty d shell of Ca is projected on for the shares, and not for the counts.", "The d shell of Ca is wide enough to take in part of the neighbours' states, so its weight at the Fermi level can be too high."], "structure": {"cell": {"a": 5.437, "c": 13.543}, "sites": [["Li", "1a", 0, 0, 0], ["Li", "1b", 0, 0, 0.5], ["Li", "2d", "1/3", "2/3", 0.1776], ["Ca", "2c", 0, 0, 0.2617], ["Ca", "2d", "1/3", "2/3", 0.42], ["Ca", "2d", "1/3", "2/3", 0.9074], ["Al", "2d", "1/3", "2/3", 0.6646]], "relaxed_in": "r²SCAN", "starting_structure": "a calculated one from the Alexandria database"}, "values": {"filled_shells": {"Al 3p": {"electrons_per_atom": 3.6, "centre_eV": -1.05, "lower_mark_eV": -2.3, "upper_mark_eV": -0.3}}, "states_at_the_fermi_level_per_eV_per_atom": 0.6, "mean_states_per_eV_per_atom_in_ranges_from_the_fermi_level": {"−1.5 to 0 eV": 0.63, "−0.3 to 0 eV": 0.64, "0 to 0.3 eV": 0.59, "0 to 1.5 eV": 0.65}, "shares_at_the_fermi_level_percent": {"Ca 3d": 48, "Al 3p": 19, "the rest": 33}, "states_at_the_fermi_level_per_eV_per_atom_of_its_element": {"Ca 3d": 0.58, "Al 3p": 0.68}}, "ground_state": {"method": "r²SCAN", "program": "our DFT code", "energy_above_hull_meV_per_atom": 16, "magnetic_order": "none"}, "notes_on_the_results": {"notes": ["Within 1.5 eV of the Fermi level the density of states, per eV and atom and averaged over about 0.1 eV, is highest (0.96) at −0.55 eV. It stays above half of that from −1.03 to +0.42 eV. Within 1.5 eV of the Fermi level it is lowest (0.42) at −1.35 eV."]}, "run_times": {"this_property": ["Our DFT code, r²SCAN single point with density of states, 2 runs (12 atoms, 192 k-points, 980-point k-mesh for the density of states): 24 to 28 s each on 16 vCPUs (Intel Xeon).", "Of these, the runs added for the analysis of the shells (methods run: r²SCAN) used 7.5 vCPU-minutes.", "Of these, the runs added for the analysis of the Fermi level (methods run: r²SCAN) used 6.4 vCPU-minutes.", "A calculation may also rest on runs that weren't added for it."]}}